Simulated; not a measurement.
{"formula": "CuInCrS4", "space_group": "Imma", "property": "magnetic ground state among collinear orders", "method": {"name": "r²SCAN", "program": "dft", "known_error": "On metals of V to Ni other than oxides and halides in our tests, it told rightly whether a magnet has a net moment or is an antiferromagnet in 82 of 96, made strong magnets' net moments 14% too large on average, and gave moments to 13 of 22 that have no magnetic order. Its competing phases and elements may have used any of our builds. Put on one zero, their energies agreed within 0.13 meV per atom in nine of ten, but about one magnetic run in fifty ended in another state."}, "notes": ["The moments are spins alone, and a site's is that within a sphere whose radius is about 0.4 of its atom's shortest bond.", "A label such as S1 counts that element's sites, in the structure's order.", "The polarisation is averaged over about 0.1 eV.", "Moments that are too large can reverse the polarisation's sign, as they do in iron.", "In our tests r²SCAN made most magnetic metals' net moments too large, a few by over half. A weak moment can be several times too large, and even a large one may not be real.", "Without a U, r²SCAN can turn an insulating sulfide or selenide with moments into a metal, as r²SCAN did GaV₄S₈ in our tests, though most such metals had no gap in HSE06 either."], "caution": "Some of these results are doubtful; see the notes after them.", "structure": {"cell": {"a": 7.102, "b": 7.281, "c": 10.278}, "sites": [["Cu", "4e", 0, 0.25, 0.6267], ["In", "4a", 0, 0, 0], ["Cr", "4c", 0.25, 0.25, 0.25], ["S", "8h", 0, 0.0207, 0.2524], ["S", "8i", 0.2444, 0.25, 0.484]], "relaxed_in": "r²SCAN", "starting_structure": "a calculated one from the Alexandria database"}, "values": {"magnetic_order": "ferrimagnetic", "kind_of_order_is_decided_in_this_method": true, "net_moment_μB_per_formula_unit": 2.02, "magnetisation_T": 0.18, "site_moments_μB": {"Cu": -0.28, "Cr": 2.71, "S1": -0.13, "S2": -0.15}, "spin_polarisation_at_fermi_level_percent": 72, "list_of_orders": [{"order": "parallel spins on Cr with Cu opposed", "energy_meV_per_magnetic_atom": 0}, {"order": "spins opposed in none of the Cr–Cr pairs at 3.55 Å, half at 6.30 Å and none at 7.28 Å", "energy_meV_per_magnetic_atom": 14.7}, {"order": "spins opposed in none of the Cr–Cr pairs at 3.55 Å, half at 6.30 Å and all at 7.28 Å", "energy_meV_per_magnetic_atom": 15.0}, {"order": "spins opposed in none of the Cr–Cr pairs at 3.55 Å, all at 6.30 Å and none at 7.28 Å", "energy_meV_per_magnetic_atom": 15.3}, {"order": "spins opposed in all of the Cr–Cr pairs at 3.55 Å, none at 6.30 Å and none at 7.28 Å", "energy_meV_per_magnetic_atom": 64}]}, "ground_state": {"method": "r²SCAN", "program": "dft", "energy_above_hull_meV_per_atom": 69}, "notes_on_the_results": {"notes": ["By their coarse meshes of k-points, the list's energies can be several meV off.", "This is the lowest state found from ten collinear starts. The list's distances and energies, per Cr, are from rougher runs with fewer k-points, on the structure relaxed from parallel spins. With the full k-points, and relaxed only where that promised a gain, the best other state of short period whose large spins aren't parallel (spins opposed in none of the pairs at 3.55 Å, half at 6.30 Å and all at 7.28 Å) lies 16.4 meV per Cr higher. An order that turns over less often, as with two layers up and two down, or unevenly, as with one spin in four, lies closer to parallel spins, at +14.6 meV per Cr with the full k-points, but isn't counted as the best other state. The list leaves out further states, from +55 up.", "The minority spin has a gap of 1.52 eV, with the Fermi level within 0.05 eV of its lower edge."]}}